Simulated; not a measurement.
{"formula": "Ti3O", "space_group": "P-31c", "property": "vacancy", "of": {"defect": "O vacancy", "site": ["O", "2a", 0, 0, 0.25], "charge": 0}, "method": {"name": "r²SCAN supercell, relaxed in a fixed cell", "program": "dft", "known_error": "In 25 pure metals the vacancy's energy was 0.3 eV from the measured one on average and up to 1.1 eV off, and O's in twelve oxides 0.8 eV and up to 1.9; no alloy or metallic compound was checked, and of magnetic compounds only two oxides, whose O vacancies were 0.3 and 0.9 eV too high."}, "notes": ["It is in a supercell of 64 atoms that repeats every 9.5 Å.", "In the compound the chemical potential of O is at most its element's, and wherever it is lower, the vacancy costs less by as much.", "An element's sites are numbered in the order in which the structure lists them."], "values": {"formation_energy_with_its_atom_put_in_its_element_eV": 6.04, "the_same_with_no_atom_moved_eV": 6.06, "element_as": "O₂ molecules", "change_of_net_moment_muB": 0.0}, "structure": {"cell": {"a": 5.133, "c": 9.468}, "sites": [["Ti", "12i", -0.0067, 0.3272, 0.6174], ["O", "2a", 0, 0, 0.25], ["O", "2c", "1/3", "2/3", 0.25]], "relaxed_in": "r²SCAN", "starting_structure": "a measured one from the Crystallography Open Database"}, "ground_state": {"method": "r²SCAN", "program": "dft", "energy_above_hull_meV_per_atom": 0, "magnetic_order": "none"}, "notes_on_the_results": {"notes": ["Of the sites that DFT relaxed, the cheapest is O1.", "Relaxing moves the nearest atoms: 6 Ti by 0.01 Å outwards on average.", "A learned potential (PET-OMat) gave DFT its first guesses, and found no other low minimum by pushing the atoms around this vacancy. Also relaxed: O2, 0.20 eV higher (its largest move is Ti's 0.02 Å)."]}, "run_times": {"this_property": ["The learned potential PET-OMat, relaxations of a supercell with a vacancy (63 atoms, 2 defect positions): 20 s on 16 vCPUs (AMD EPYC).", "r²SCAN relaxation in a fixed cell, 3 runs (3×3×3 k-mesh): from 4.2 min (64 atoms, 4 steps) to 6.2 min (63 atoms, 4 steps) on 16 vCPUs (Intel Xeon), summing to 16 min.", "r²SCAN single point, 8 runs: from 7 s (16 atoms, 864 k-points) to 5.9 min (63 atoms, 3×3×3 k-mesh, spin-polarised) on 16 vCPUs, summing to 22 min.", "r²SCAN single point (16 atoms, 108 k-points): 11 s on 4 vCPUs (Intel Xeon).", "Together these used 10 vCPU-hours.", "Its runs, timed or not, include those on the perfect crystal, but not any shared ones behind its element's energy."]}}